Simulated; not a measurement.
{"formula": "ScPdSb", "space_group": "F-43m", "property": "point defect", "of": {"defect": "Se on Sb's site"}, "method": {"name": "DD-RSH-CAM supercell at one k-point, with the atoms held where r²SCAN left them after a search in PBEsol, and corrected for its size", "program": "VASP 6.6.1, with our DFT code for the band gap and the permittivities, our DFT code for the step to the valence-band top, and pydefect 0.10.1 for the correction", "known_error": "Seventeen donors' levels were 0.19 eV from measured ones on average, but the six deeper than 0.1 eV were 0.4 off and the worst 1.7. Any check of this hybrid's levels against measurement, here or in the notes, used r²SCAN's step from the supercell's highest filled level to the valence-band top. None was repeated with the hybrid's own step, which is used here. That step is calculated in our DFT code, and is taken to be the same in VASP."}, "notes": ["Charges from +1 to −1 were calculated, in a supercell of 48 atoms whose images lie 11.0 Å apart. There, at one mean-value k-point, away from Γ, VASP relaxed ten defect structures with PBEsol, and then, with r²SCAN, the best at each charge that the defect held. A relaxation stops, often at its first step in the second functional, once it is predicted to gain under 4 meV more in the first or 8 meV in the second, and that gain is counted. One that runs out of steps may have up to 50 meV left. The size correction (after Kumagai and Oba) uses a static permittivity of 19.4.", "Only the nearest neighbours are listed, so longer bonds may be left out.", "A shallow level's depth isn't the hybrid's own, since the model takes its mass and permittivity from the study in r²SCAN."], "caution": "Some of these results are doubtful; see the notes after them.", "structure": {"cell": {"a": 6.342}, "sites": [["Sc", "4a", 0, 0, 0], ["Pd", "4c", 0.25, 0.25, 0.25], ["Sb", "4b", 0.5, 0.5, 0.5]], "relaxed_in": "r²SCAN", "starting_structure": "a calculated one from the Materials Project"}, "values": {"host_band_gap_eV": 0.31, "stable_charges": null, "transition_levels": [{"charges": "+1/0", "above_valence_band_eV": 0.28, "below_conduction_band_eV": 0.03, "kind": "shallow donor"}]}, "ground_state": {"method": "r²SCAN", "program": "our DFT code", "energy_above_hull_meV_per_atom": 0, "magnetic_order": "none"}, "notes_on_the_results": {"notes": ["VASP then ran DD-RSH-CAM on two of the defect's structures and on the perfect cell, with the atoms held. Those are the states that were stable in r²SCAN or might become so, and the hybrid hasn't tested any other charge. The valence-band top is the perfect cell's highest level, moved by DD-RSH-CAM's own step from its k-point to the true top, and the gap of 0.3 eV is DD-RSH-CAM's by our DFT code. These values leave out spin–orbit coupling, which narrows the ground state's gap by 0.06 eV. The step from the perfect cell's highest filled level to the valence-band top is 0.62 eV, by two DD-RSH-CAM runs in our DFT code on r²SCAN's structures: the perfect supercell at its one k-point, and the crystal's own cell on a k-mesh. Having only one k-point shifts that level, usually downwards through the exact exchange, and counting the step from it cancels that error. DD-RSH-CAM's share of exact exchange falls from 100% at short range to 6% at long range, which is the inverse of the crystal's electronic permittivity, and is half way between at 0.4 Å. Where a band edge is made of d levels whose shell isn't full, DD-RSH-CAM's gap can be far too wide: by 1 to 3 eV in the monoxides from MnO to NiO (Liu et al., 2020, J. Phys.: Condens. Matter 32, 015502). In our tests it is 0.7 eV too wide in TiO₂, whose shell is empty, and in LiCoO₂, whose cobalt has no moment, it is 6.5 eV where HSE06 gives 4.2.", "The level (+1/0) is shallow: no deeper state of its electron was found, and a hydrogen-like model with a calculated band mass of 0.82 free-electron masses binds it by roughly 0.03 eV.", "Counting from the valence-band top, the study from r²SCAN's energies, in HSE06's gap of 0.5 eV, has (+1/0) shallow, about 0.03 eV from the conduction-band bottom by a hydrogen-like model.", "At a charge of +1, it has 4 Pd at 2.73 Å and 6 Sc at 3.17 Å, where Sb had 4 Pd at 2.75 Å and 6 Sc at 3.17 Å.", "In DD-RSH-CAM some of the charge is in a band at a charge of 0, so that state is left out.", "This method can miss carriers that trap themselves on low-spin Co in its oxides, so it may miss one on Pd here, and a shallow level may in truth be deep. At a charge of −1 the extra electrons spread widely from each of the search's usual starting structures that settled in PBEsol, whose conduction band lies too low. So four distorted starting structures were relaxed again at a k-point where that band lies 0.43 eV higher. None gave a settled structure with those electrons localised in the gap. A DX centre isn't ruled out.", "These further numbers aren't settled. A state at a charge of 0 isn't counted, since some of the charge is in a band. If it is counted, then by DD-RSH-CAM's own states, at +1 and 0, (+1/0) lies 0.15 eV below the conduction-band bottom. The energy of so spread an electron depends on the cell. At its one k-point, the perfect crystal's lowest empty level lies 0.06 eV above the conduction-band bottom, and the electron gains up to 0.12 eV by exchange with itself.", "This study doesn't settle the stable charges, so no value is given for them.", "The remaining notes are on the crystal's structure and ground state.", "Without spin–orbit coupling, a narrow gap in r²SCAN of a compound of Sb, Te, Hg or Tl can be too wide as well as too narrow."]}, "run_times": {"this_property": ["Our DFT code, r²SCAN DFPT permittivity and Born charges with their ground state (3 atoms, 7×7×7 k-mesh, further k-points of its own for the field's response): 20 s on 4 vCPUs (AMD EPYC).", "Our DFT code, RPA@r²SCAN dielectric matrix at one q-point with its ground state (3 atoms, 2×2×2 k-mesh, 572 empty bands, 150 eV screening cutoff): 6 s on 4 vCPUs (AMD EPYC).", "Our DFT code, DD-RSH-CAM single point (3 atoms, 6×6×6 k-mesh): 16 s on 16 vCPUs (AMD EPYC).", "Our DFT code, DD-RSH-CAM's screened stand-in single point with band energies (3 atoms, 6×6×6 k-mesh, bands at 1 k-point): 22 s on 16 vCPUs (AMD EPYC).", "Our DFT code, r²SCAN single point (3 atoms, 5×5×5 k-mesh): 5 s on 4 vCPUs (AMD EPYC).", "Our DFT code, HSE06 single point with band energies (3 atoms, 6×6×6 k-mesh, bands at 1 k-point): 17 s on 16 vCPUs (AMD EPYC).", "Our DFT code, r²SCAN single point with band energies (3 atoms, 7×7×7 k-mesh, bands at 4 k-points): 6 s on 4 vCPUs (AMD EPYC).", "Our DFT code, r²SCAN DFPT Γ-point phonons, permittivity and Born charges with their ground state (3 atoms, 7×7×7 k-mesh, further k-points of its own for the field's response): 25 s on 4 vCPUs (AMD EPYC).", "pydefect, finite-size charge corrections, 10 runs: 1 to 3 s each on 4 vCPUs, summing to 22 s.", "Our DFT code, DD-RSH-CAM single point of the perfect supercell for the step to the valence-band top (48 atoms, 1 k-point): 14 s on 16 vCPUs (Intel Xeon).", "Our DFT code, DD-RSH-CAM single point with band edges for the step to the valence-band top (3 atoms, 392 k-points): 8 s on 16 vCPUs (Intel Xeon).", "Its runs, timed or not, include those on the perfect crystal, and the semilocal search for the defect's structures."]}}